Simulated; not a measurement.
{"material": "amorphous C₇₆Si₁₄O₁₀ at 2.637 g/cm³", "family": "covalent amorphous films", "design": {"base": "C", "second": "O", "second_percent": 10, "third": "Si", "third_percent": 14, "fourth": null, "fourth_percent": 0, "packing": 87}, "nominal_atomic_percent": {"C": 76.0, "O": 10.0, "Si": 14.0}, "method": "One cell of this glass, which learned potentials quenched from the melt and DFT then relaxed. One cell's values scatter about the glass's. Springs hindered gas molecules from forming while it was hot, and O from bonding to C or H. The density is an input. So fast a quench leaves far more dangling bonds than a real film has, and the composition may really crystallise or unmix. VASP then calculated the cells in r²SCAN+rVV10 at one k-point, without spin. A cell counts as relaxed if no force is over 0.15 eV/Å. A learned potential proposes how the ions follow a strain or a field, and directions in which it slides are pinned. That can leave one cell's modulus a fifth too high. The moduli are Voigt's averages, an upper bound. Neighbours are counted within 0.4 Å of the sum of their covalent radii but not across four-membered rings, and their means are over the atoms other than hydrogen. The mean bond length averages each kind of bond's median, and leaves out bonds to hydrogen. The formation energy is from the elements' crystals and molecules, whose runs had their own cutoff and k-meshes, with no correction. The electrons' responses are plain r²SCAN's. The spectrum is of independent electrons on a finer mesh, with the empty bands raised by HSE06's shift. The index is at 633 nm, from ε∞ in a finite field, with that spectrum's dispersion. A defect's absorption can pull a cell's index below √ε∞.", "check_against_measurements": {"summary": "Against measurements on deposited films, at their measured densities, this method's mean error, and its root-mean-square error in a change, were: Young's modulus 15% high and 31% (9 cases, and 4 with no value); index 31% high and 76% (10 cases, and 7 with no value); dielectric constant κ 4% low and 23% (13 cases, and 1 with no value). Over amorphous materials of all sorts, they were 1% high and 2% for 50 bond lengths, and 1% high and 13% for 53 coordination numbers. The index did no better than predicting no change. No formation energy or thermal conductivity was compared.", "properties": {"Young's modulus": {"bar": "missed, with an error in a change of 31%, against a bar of 22% and 143% for predicting no change", "least_change_taken_as_resolved": "37%"}, "dielectric constant κ": {"bar": "missed, with an error in a change of 23%, against a bar of 15% and 40% for predicting no change", "least_change_taken_as_resolved": "27%"}, "mean bond length": {"bar": "missed, with an error in a change of 2.7% among films, against a bar of 2% and 22% for predicting no change", "least_change_taken_as_resolved": "4%"}, "mean coordination number": {"bar": "missed, with an error in a change of 13% (15% among films), against a bar of 10% and 69% for predicting no change", "least_change_taken_as_resolved": "17%"}}, "failed": {"refractive index": "an error in a change of 76%, against a bar of 3.5% and 18% for predicting no change"}}, "atoms_in_the_cell": {"C": 76, "O": 10, "Si": 14}, "density_g_per_cm3": 2.637, "youngs_modulus_gpa": 300.292, "mean_coordination": 3.22, "mean_bond_length_angstrom": 1.566, "formation_energy_ev_per_atom": -0.006, "pressure_gpa": 2.955, "bulk_modulus_gpa": 191.334, "shear_modulus_gpa": 121.24, "hse06_gap_between_levels_at_gamma_ev": 0.362, "failures": ["It gave no response to a field. The electrons didn't reach self-consistency."], "structure_from_the_learned_potential": {"cubic_cell_side_angstrom": 9.737, "positions_angstrom": {"C": [[2.693, 1.99, 3.424], [5.769, 2.046, 9.047], [6.398, 0.46, 1.785], [6.935, 4.614, 2.602], [7.821, 3.581, 2.16], [5.193, 9.534, 1.654], [1.635, 0.674, 1.157], [8.681, 6.274, 0.619], [3.505, 2.211, 0.275], [7.853, 4.1, 8.255], [0.324, 0.058, 1.112], [2.671, 8.247, 1.219], [6.885, 0.086, 7.709], [8.637, 1.352, 2.939], [4.601, 9.004, 8.009], [6.318, 5.153, 5.04], [1.747, 1.216, 4.044], [7.868, 7.919, 6.581], [4.892, 7.057, 4.322], [3.074, 8.878, 4.499], [4.963, 4.18, 0.138], [8.705, 2.018, 0.404], [3.969, 0.357, 2.145], [2.552, 5.587, 0.658], [8.558, 2.664, 6.477], [1.96, 9.599, 4.546], [5.018, 2.204, 3.604], [7.59, 3.342, 5.691], [8.744, 7.681, 0.687], [6.076, 3.367, 9.57], [6.618, 7.514, 7.277], [7.133, 4.636, 6.041], [6.071, 8.63, 8.245], [7.929, 2.626, 3.078], [8.469, 3.433, 0.831], [0.23, 8.382, 1.028], [6.48, 1.415, 7.9], [6.159, 1.723, 4.466], [8.808, 0.858, 1.4], [3.737, 3.555, 0.406], [3.863, 7.579, 0.937], [7.439, 4.15, 9.666], [7.311, 5.637, 0.484], [1.349, 6.249, 0.827], [6.705, 5.74, 1.909], [3.941, 0.323, 8.574], [4.976, 5.593, 0.146], [5.461, 6.686, 6.734], [5.535, 6.252, 5.306], [6.427, 6.156, 7.861], [1.406, 7.631, 1.021], [2.732, 9.611, 1.541], [7.553, 9.719, 1.126], [7.12, 2.95, 4.299], [9.135, 0.292, 6.335], [3.954, 7.976, 4.905], [2.008, 1.954, 0.437], [6.214, 6.343, 9.394], [7.191, 8.287, 3.62], [4.911, 3.57, 3.514], [6.259, 4.197, 3.881], [3.936, 1.407, 3.046], [7.247, 5.021, 7.383], [8.517, 2.91, 7.875], [4.48, 1.462, 9.31], [5.181, 8.205, 1.087], [1.389, 3.384, 0.633], [6.253, 7.912, 9.722], [9.164, 1.616, 5.834], [8.908, 1.851, 8.816], [0.149, 4.072, 0.744], [2.53, 4.221, 0.603], [7.573, 8.463, 0.52], [3.805, 6.25, 0.541], [0.13, 5.509, 0.775], [7.858, 9.377, 6.763]], "O": [[2.571, 4.599, 7.65], [2.873, 3.883, 5.267], [4.772, 3.186, 6.764], [1.221, 5.728, 5.634], [9.158, 6.133, 3.939], [0.339, 6.255, 7.934], [2.055, 5.085, 3.274], [2.606, 7.185, 7.361], [0.249, 3.616, 4.2], [2.377, 2.068, 7.136]], "Si": [[3.172, 3.397, 6.733], [5.98, 7.287, 2.725], [6.028, 2.248, 6.344], [3.062, 3.826, 3.673], [7.104, 0.352, 3.496], [2.158, 1.01, 8.37], [4.006, 7.771, 6.821], [8.493, 7.548, 4.587], [0.122, 1.986, 4.211], [0.494, 8.762, 5.454], [9.729, 0.217, 8.22], [9.558, 7.76, 7.489], [0.702, 5.159, 4.228], [1.705, 5.862, 7.144]]}}, "structure_relaxed_by_dft": {"cubic_cell_side_angstrom": 9.737, "positions_angstrom": {"C": [[2.724, 2.002, 3.486], [5.766, 2.038, 9.066], [6.394, 0.462, 1.808], [6.936, 4.582, 2.587], [7.801, 3.539, 2.145], [5.186, 9.538, 1.661], [1.656, 0.672, 1.107], [8.661, 6.256, 0.628], [3.505, 2.216, 0.268], [7.882, 4.119, 8.247], [0.302, 0.057, 0.852], [2.655, 8.236, 1.287], [6.867, 0.095, 7.699], [8.67, 1.32, 2.918], [4.592, 9.012, 7.995], [6.338, 5.152, 5.024], [1.785, 1.22, 4.086], [7.862, 7.907, 6.569], [4.908, 7.055, 4.29], [3.058, 8.855, 4.52], [4.956, 4.19, 0.124], [8.679, 2.023, 0.381], [3.974, 0.363, 2.177], [2.54, 5.574, 0.714], [8.631, 2.698, 6.479], [1.935, 9.568, 4.532], [5.038, 2.181, 3.675], [7.689, 3.38, 5.671], [8.735, 7.659, 0.682], [6.066, 3.374, 9.56], [6.622, 7.512, 7.28], [7.161, 4.636, 6.042], [6.07, 8.632, 8.243], [7.95, 2.599, 3.075], [8.447, 3.425, 0.82], [0.213, 8.337, 1.025], [6.477, 1.411, 7.923], [6.192, 1.718, 4.533], [8.801, 0.854, 1.369], [3.738, 3.556, 0.418], [3.832, 7.598, 0.937], [7.435, 4.147, 9.649], [7.293, 5.623, 0.475], [1.33, 6.221, 0.909], [6.706, 5.704, 1.901], [3.932, 0.33, 8.56], [4.945, 5.605, 0.12], [5.475, 6.688, 6.706], [5.557, 6.241, 5.289], [6.423, 6.162, 7.855], [1.378, 7.607, 1.104], [2.702, 9.63, 1.581], [7.546, 9.724, 1.108], [7.157, 2.943, 4.308], [8.933, 0.274, 6.039], [4.012, 8.02, 4.876], [2.016, 1.955, 0.423], [6.194, 6.345, 9.382], [7.153, 8.267, 3.635], [4.928, 3.547, 3.541], [6.283, 4.179, 3.876], [3.958, 1.395, 3.096], [7.262, 5.026, 7.381], [8.609, 2.947, 7.853], [4.479, 1.461, 9.313], [5.167, 8.213, 1.061], [1.384, 3.368, 0.648], [6.227, 7.918, 9.706], [9.222, 1.608, 5.833], [8.949, 1.868, 8.801], [0.131, 4.051, 0.764], [2.524, 4.21, 0.636], [7.561, 8.461, 0.515], [3.783, 6.253, 0.545], [0.112, 5.487, 0.825], [7.82, 9.393, 6.697]], "O": [[2.565, 4.646, 7.695], [2.949, 4.007, 5.318], [4.795, 3.19, 6.779], [0.988, 5.561, 5.748], [9.124, 6.083, 3.907], [0.395, 6.426, 8.019], [2.081, 5.132, 3.347], [2.592, 7.189, 7.145], [0.298, 3.578, 4.105], [2.366, 2.12, 7.114]], "Si": [[3.199, 3.456, 6.775], [5.97, 7.248, 2.687], [6.067, 2.246, 6.386], [3.083, 3.852, 3.718], [7.11, 0.349, 3.534], [2.178, 1.044, 8.334], [4.028, 7.792, 6.776], [8.447, 7.475, 4.589], [0.166, 1.961, 4.199], [0.429, 8.757, 5.357], [0.067, 0.187, 8.595], [9.555, 7.878, 7.468], [0.676, 5.131, 4.233], [1.657, 5.878, 7.162]]}}, "run_times": ["melt and quenches on learned NEPs in LAMMPS, and an anneal on PET-MAD-S 1.6, 6 runs (100 atoms): 3,284 to 6,308 s each on 4 vCPUs (AMD EPYC, Intel Xeon).", "r²SCAN+rVV10 relaxation in VASP, 4 runs (100 atoms): 385 to 1,472 s each on 16 vCPUs (AMD EPYC).", "r²SCAN response to a field in VASP (100 atoms): 1,988 s on 16 vCPUs (AMD EPYC).", "r²SCAN+rVV10 force constants in VASP (100 atoms): 603 s on 16 vCPUs (AMD EPYC).", "r²SCAN+rVV10 elastic constants in VASP, 4 runs (100 atoms): 622 to 748 s each on 16 vCPUs (AMD EPYC, Intel Xeon).", "HSE06 levels in VASP, 2 runs (100 atoms): 70 to 73 s each on 16 vCPUs (AMD EPYC).", "r²SCAN optical spectrum in VASP, 2 runs (100 atoms): 180 to 220 s each on 16 vCPUs (AMD EPYC, Intel Xeon).", "r²SCAN response to a field in VASP, with no result: 2,614 s on 16 vCPUs (Intel Xeon)."]}